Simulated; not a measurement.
{"formula": "Ag3(PF6)Cl2", "space_group": "C2/m", "property": "band gap", "method": {"name": "HSE06, without phonons or spin–orbit coupling, but for the values that name the coupling", "program": "dft", "known_error": "In our tests on 80 compounds of Cu or Ag, HSE06 missed the measured gap by 0.35 eV on average, and was usually too narrow."}, "notes": ["Coordinates of k are in the reciprocal axes of the conventional cell."], "values": {"band_gap_eV": 3.64, "gap_type": "indirect", "valence_top_at": "zone-boundary point k = (1, 0, −0.5)", "conduction_bottom_at": "Γ", "least_direct_gap_eV": 3.69, "least_direct_gap_at": "Γ", "band_gap_with_spin_orbit_eV": 3.6}, "structure": {"cell": {"a": 13.391, "b": 6.497, "c": 4.567, "beta": 94.15}, "sites": [["Ag", "2a", 0, 0, 0], ["Ag", "4f", 0.25, 0.25, 0.5], ["P", "2d", 0, 0.5, 0.5], ["Cl", "4i", 0.1854, 0, 0.1247], ["F", "4i", 0.4144, 0, 0.7302], ["F", "8j", 0.0608, 0.323, 0.6894]], "relaxed_in": "r²SCAN", "starting_structure": "a calculated one from the Alexandria database"}, "ground_state": {"method": "r²SCAN", "program": "dft", "energy_above_hull_meV_per_atom": 0, "band_gap_eV": 2.55, "magnetic_order": "none"}, "notes_on_the_results": {"notes": ["The gap with spin–orbit coupling is HSE06's, less the 0.04 eV that the coupling takes from the gap in r²SCAN on this structure."]}, "run_times": {"this_property": ["HSE06 single point with band energies (12 atoms, 48 k-points, bands at 3 k-points): 12 s on 16 vCPUs (AMD EPYC).", "r²SCAN+SOC single point with band energies (12 atoms, 48 k-points, with a search for the band edges over many further k-points): 9 s on 16 vCPUs (AMD EPYC).", "Together these used 5.6 vCPU-minutes.", "Of these, the runs added for a study of the band edges with spin–orbit coupling (methods run: r²SCAN+SOC) used 2.4 vCPU-minutes.", "A calculation may also rest on runs that weren't added for it."]}}